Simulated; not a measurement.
{"formula": "Ba2Au6AlGe", "space_group": "Immm", "property": "Bader charges", "method": {"name": "r²SCAN, with Bader's analysis of the density", "program": "our DFT code", "known_error": "In our tests on over 100 crystals, our DFT code's and VASP's mean charges of an element differed by 0.01 e in the median, and by about 0.3 e at most, in perchlorates, where our DFT code's match a calculation with all the electrons."}, "notes": ["Sites are numbered by element in the order of the structure's list, and are given only where an element's atoms differ by 0.05 e or more.", "A Bader charge is not an oxidation state: in a salt it's usually smaller, and in an alloy it also counts how the atoms share the space.", "Our own script averages the atoms' charges, and gives any maximum of the density on a bond between two like atoms of a non-metal or metalloid to those atoms.", "Electrons between the atoms, as in an electride, count as an atom's unless the density has a maximum there.", "The values leave out spin–orbit coupling."], "values": {"mean_charges_e": {"Ba": 1.43, "Au": -0.88, "Al": 1.99, "Ge": 0.41}, "charges_of_unlike_sites_e": {"Au1": -0.92, "Au2": -0.86}, "mean_basin_volumes_Å3": {"Ba": 27.4, "Au": 29.2, "Al": 6.2, "Ge": 15.3}}, "structure": {"cell": {"a": 7.005, "b": 7.011, "c": 10.248}, "sites": [["Ba", "4i", 0, 0, 0.212], ["Au", "4j", 0.5, 0, 0.2479], ["Au", "8n", 0.2993, 0.296, 0], ["Al", "2b", 0, 0.5, 0.5], ["Ge", "2d", 0.5, 0, 0.5]], "relaxed_in": "r²SCAN", "starting_structure": "a calculated one from the Alexandria database"}, "ground_state": {"method": "r²SCAN", "program": "our DFT code", "energy_above_hull_meV_per_atom": 91, "magnetic_order": "none"}, "run_times": {"this_property": ["Our DFT code, r²SCAN single point with Bader charges (10 atoms, 7×7×7 k-mesh): 85 s on 4 vCPUs (Intel Xeon)."]}}